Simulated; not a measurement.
{"formula": "Ba2MgIn7", "space_group": "P-4m2", "property": "relaxed structure and formation energy", "method": {"name": "r²SCAN", "program": "dft", "known_error": "On alloys and other crystals with few anions or none in our tests, it missed measured formation enthalpies by 0.05 eV per atom and volumes by 1.5% on average. Its competing phases and elements may have used one too. Put on one zero, their energies agreed within 0.13 meV per atom in nine of ten, but about one magnetic run in fifty ended in another state."}, "notes": ["A learned potential took the relaxation's first steps, and DFT finished it. No distortion of lower symmetry was looked for, except any that an order of spins or orbitals brings, so the crystal may be unstable against one.", "The hull is built from a list of measured and predicted phases of these elements, in the same method. Most of those were relaxed by a learned potential and then loosely by DFT, which in a few left the potential's cell as it was.", "The states at the Fermi level are averaged over about 0.1 eV.", "A label such as In1 counts that element's sites, in the structure's order.", "The formation energy is relative to bcc Ba, hcp Mg and tetragonal In.", "Our list of phases has no other structure of this formula, so none was compared."], "values": {"formation_energy_eV_per_atom": -0.505, "energy_above_hull_meV_per_atom": 2, "cohesive_energy_eV_per_atom": 2.76, "band_gap_eV": 0.0, "states_at_fermi_level_per_eV_per_atom": 0.27, "unenhanced_sommerfeld_coefficient_mJ_per_K2_per_mol_of_atoms": 0.63, "density_g_per_cm3": 6.15, "volume_Å3_per_atom": 29.78, "magnetic_order": "none", "dimensions_of_bonding": 3, "is_polar": false, "nearest_neighbours_Å": {"In–In": 2.84, "Mg–In": 2.96, "Ba–In": 3.73}, "neighbours": {"Ba": "14 In at 3.73 to 3.98 Å and 2 Mg at 3.98 Å", "Mg": "8 In (4 at 2.96 and 4 at 3.47 Å) and 4 Ba at 3.98 Å [distorted cuboctahedron]", "In1": "4 In at 2.96 Å, 4 Mg at 3.47 Å and 4 Ba at 3.98 Å [distorted cuboctahedron]", "In2 and In3": "8 In (4 at 2.97 and 4 at 3.47 Å) and 4 Ba at 3.91 Å [distorted cuboctahedron]", "In4": "5 In (1 at 2.84 and 4 at 2.97 Å) and 4 Ba at 3.73 Å", "In5": "3 In (1 at 2.84 and 2 at 2.96 Å), 2 Mg at 2.96 Å and 4 Ba at 3.77 Å"}, "lowest_mixture_of_other_formulas": [{"formula": "BaIn4", "space_group": "I4/mmm", "share_of_atoms": 0.5, "formation_energy_eV_per_atom": -0.513, "structure_is_from": "the Materials Project"}, {"formula": "BaMgIn3", "space_group": "I-4m2", "share_of_atoms": 0.5, "formation_energy_eV_per_atom": -0.5, "structure_is_from": "the Materials Project"}], "energy_above_that_mixture_meV_per_atom": 2}, "structure": {"cell": {"a": 4.91, "c": 12.354}, "sites": [["Ba", "2g", 0, 0.5, 0.2531], ["Mg", "1a", 0, 0, 0], ["In", "1b", 0.5, 0.5, 0], ["In", "1c", 0.5, 0.5, 0.5], ["In", "1d", 0, 0, 0.5], ["In", "2g", 0, 0.5, 0.6359], ["In", "2g", 0, 0.5, 0.8661]], "relaxed_in": "r²SCAN", "before_relaxation": {"source": "a calculated one from the Alexandria database", "space_group": "P-4m2", "cell": {"a": 4.925, "c": 12.62}, "sites": [["Ba", "2g", 0, 0.5, 0.251], ["Mg", "1a", 0, 0, 0], ["In", "1b", 0.5, 0.5, 0], ["In", "1c", 0.5, 0.5, 0.5], ["In", "1d", 0, 0, 0.5], ["In", "2g", 0, 0.5, 0.6376], ["In", "2g", 0, 0.5, 0.866]]}}, "notes_on_the_results": {"notes": ["The relaxed crystal is itself among the listed phases, one from Alexandria.", "No moments survive from a start with parallel spins."]}, "run_times": {"relaxation_and_ground_state": ["The learned potential PET-MAD, first guess at the structure, which DFT may not use (10 atoms): 13 s on 4 vCPUs (AMD EPYC).", "r²SCAN single point, 4 runs (10 atoms): from 12 s (100 k-points, light settings) to 27 s (294 k-points) on 4 vCPUs (AMD EPYC), summing to 78 s.", "r²SCAN relaxation (10 atoms, 128 k-points, 5 steps): 11 s on 16 vCPUs (AMD EPYC).", "r²SCAN single point with band energies (10 atoms, 144 k-points, bands at 102 k-points): 17 s on 16 vCPUs (AMD EPYC).", "Together these used 14 vCPU-minutes."]}}